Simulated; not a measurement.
{"formula": "Ba2PtGa", "space_group": "R3m", "property": "Bader charges", "method": {"name": "r²SCAN+rVV10, with Bader's analysis of the density", "program": "our DFT code", "known_error": "In our tests on over 100 crystals, our DFT code's and VASP's mean charges of an element differed by 0.01 e in the median, and by about 0.3 e at most, in perchlorates, where our DFT code's match a calculation with all the electrons."}, "notes": ["Sites are numbered by element in the order of the structure's list, and are given only where an element's atoms differ by 0.05 e or more.", "A Bader charge is not an oxidation state: in a salt it's usually smaller, and in an alloy it also counts how the atoms share the space.", "Our own script averages the atoms' charges, and gives any maximum of the density on a bond between two like atoms of a non-metal or metalloid to those atoms.", "Electrons between the atoms, as in an electride, count as an atom's unless the density has a maximum there.", "The values leave out spin–orbit coupling."], "caution": "The crystal's structure or ground state is in some doubt; see the notes after the results.", "values": {"mean_charges_e": {"Ba": 0.85, "Pt": -1.54, "Ga": -0.17}, "charges_of_unlike_sites_e": {"Ba1": 0.82, "Ba2": 0.88}, "mean_basin_volumes_Å3": {"Ba": 46.7, "Pt": 32.4, "Ga": 23.5}}, "structure": {"cell": {"a": 4.483, "c": 25.746}, "sites": [["Ba", "3a", 0, 0, 0], ["Ba", "3a", 0, 0, 0.1649], ["Pt", "3a", 0, 0, 0.4162], ["Ga", "3a", 0, 0, 0.749]], "relaxed_in": "r²SCAN+rVV10", "starting_structure": "a calculated one from the Alexandria database"}, "ground_state": {"method": "r²SCAN+rVV10", "program": "our DFT code", "energy_above_hull_meV_per_atom": 28, "magnetic_order": "ferromagnetic", "kind_of_order_is_decided_in_this_method": false}, "notes_on_the_results": {"notes": ["The remaining notes are on the crystal's structure and ground state.", "The magnetic order is undecided, since no order with opposed spins was tried. DFT often gives a metal weak moments that the real one lacks, so this one's may not be real."]}, "run_times": {"this_property": ["Our DFT code, r²SCAN+rVV10 single point with Bader charges (4 atoms, 1,728 k-points, spin-polarised): 1.7 min on 16 vCPUs (AMD EPYC)."]}}